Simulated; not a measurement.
{"formula": "Pd5Pt2In2", "space_group": "C2/m", "property": "orbital make-up of the electronic states", "method": {"name": "r²SCAN, with Löwdin's projections of the states", "program": "our DFT code", "known_error": "In our tests on 61 crystals, our DFT code and VASP agreed within 0.05 eV on a centre and 1 point on a share nine times in ten, but another choice of orbitals often changes a share by 10 to 60% of itself, and typically moves a centre by 0.1 eV, or by 0.3 for an early metal's d and 0.7 for a metal's p."}, "notes": ["Our DFT code projects the states on free atoms' orbitals, made orthogonal by Löwdin's method, and our own script averages over energy, so counts and shares are approximate.", "A shell's centre is the mean energy of the middle 80% of its filled states, over all its element's atoms, and its marks are the means around their 10% and 90% points. Its count includes its share of the bonds, so a formally empty shell has one too.", "Energies are from the Fermi level, and states are counted down to −12 eV, or −17 for In 5s and In 5p. A shell may have gaps between its marks, so its centre is a mean and needn't be a level. Weight in a distant band can pull a mark far out, and the centre too.", "Densities of states are of both spins, and are converged to about 5%, except beside narrow peaks and in dips. Those at the Fermi level are averaged over about 0.1 eV, so beside a steep edge they take in its tail.", "The rest of the states lies in shells that aren't named, such as most elements' outer s, or in no orbital, as between the atoms. Most metals' empty p shells aren't projected on, so their neighbours' counts and shares take in part of that weight.", "These states are calculated without spin–orbit coupling, which would split In 5p and Pt 5d."], "values": {"filled_shells": {"Pd 4d": {"electrons_per_atom": 9.3, "centre_eV": -2.64, "lower_mark_eV": -4.6, "upper_mark_eV": -0.8}, "Pt 5d": {"electrons_per_atom": 9.1, "centre_eV": -2.83, "lower_mark_eV": -4.9, "upper_mark_eV": -0.7}, "In 5s": {"electrons_per_atom": 1.0, "centre_eV": -6.72, "lower_mark_eV": -8.8, "upper_mark_eV": -2.2}, "In 5p": {"electrons_per_atom": 2.0, "centre_eV": -4.08, "lower_mark_eV": -6.9, "upper_mark_eV": -1.2}}, "states_at_the_fermi_level_per_eV_per_atom": 0.47, "mean_states_per_eV_per_atom_in_ranges_from_the_fermi_level": {"−1.5 to 0 eV": 1.26, "−0.3 to 0 eV": 0.55, "0 to 0.3 eV": 0.45, "0 to 1.5 eV": 0.35}, "shares_at_the_fermi_level_percent": {"Pd 4d": 47, "Pt 5d": 26, "In 5p": 11, "In 5s": 4, "the rest": 13}, "states_at_the_fermi_level_per_eV_per_atom_of_its_element": {"Pd 4d": 0.4, "Pt 5d": 0.56, "In 5s": 0.087, "In 5p": 0.23}}, "structure": {"cell": {"a": 11.424, "b": 4.08, "c": 6.473, "beta": 107.29}, "sites": [["Pd", "2a", 0, 0, 0], ["Pd", "4i", 0.114, 0, 0.6629], ["Pd", "4i", 0.4407, 0, 0.6599], ["Pt", "4i", 0.3384, 0, 0.0057], ["In", "4i", 0.2178, 0, 0.311]], "relaxed_in": "r²SCAN", "starting_structure": "a calculated one from the Alexandria database"}, "ground_state": {"method": "r²SCAN", "program": "our DFT code", "energy_above_hull_meV_per_atom": 74, "magnetic_order": "none"}, "notes_on_the_results": {"notes": ["Within 1.5 eV of the Fermi level the density of states, per eV and atom and averaged over about 0.1 eV, is highest (1.63) at −1.25 eV. Within 1.5 eV of the Fermi level it is lowest (0.27) at +1.20 eV."]}, "run_times": {"this_property": ["Our DFT code, r²SCAN single point with density of states (9 atoms, 486 k-points, 3,179-point k-mesh for the density of states): 29 s on 16 vCPUs (AMD EPYC)."]}}